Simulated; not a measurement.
{"formula": "Hf2Pd3Au", "space_group": "P4mm", "property": "optical response and colour of a metal", "method": {"name": "r²SCAN", "program": "dft", "known_error": "In our tests on 21 metals, its reflectance near 633 nm missed the measured one by 4 percentage points in the median, but by 19 to 28 in copper, TiN and AuAl₂, and in an earlier test by 38 in VN."}, "notes": ["The spectrum is that of independent particles, without local fields or spin–orbit coupling. The free electrons' damping isn't calculated, but taken as 0.1 eV. The transitions between bands are smeared by 0.1 eV, and their lifetimes, which would smooth peaks and dips, are left out.", "A reflectance is a flat surface's at normal incidence, and the colour is that of its mirror reflection in daylight. They and ε are means over polarisations. The film is free-standing and has that mean ε, and the sunlight is AM1.5G. The sphere is far smaller than the wavelength, and a value for a range is a mean over photon energy. The dip is the lowest clear local minimum from 390 to 750 nm, and its place is only rough.", "The lowest plasmon is taken as the first energy at which ε₁ rises through zero with an ε₂ under 2, or under 5 if that zero is sharp. The strongest peak of energy loss can lie far higher. Over 8 eV ε₁ often grazes zero, so the plasmon can be many eV wide, and another zero could have counted. Its energy hasn't been tested against measurement."], "structure": {"cell": {"a": 3.45, "c": 8.66}, "sites": [["Hf", "1a", 0, 0, 0], ["Hf", "1b", 0.5, 0.5, 0.488], ["Pd", "1a", 0, 0, 0.3294], ["Pd", "1a", 0, 0, 0.6527], ["Pd", "1b", 0.5, 0.5, 0.1533], ["Au", "1b", 0.5, 0.5, 0.8269]], "relaxed_in": "r²SCAN", "starting_structure": "a calculated one from the Open Quantum Materials Database"}, "values": {"unscreened_plasma_energy_of_free_electrons_eV": 4.17, "least_unscreened_plasma_energy_over_polarisations_eV": 3.53, "polarisation_of_plasmon_and_onset": "across c", "lowest_plasmon_eV": 11.36, "interband_onset_eV": null, "reflectance_percent": {"450 nm": 42, "550 nm": 35, "633 nm": 33, "650 nm": 33}, "permittivity_at_633_nm": {"ε1": 7.1, "ε2": 7.2}, "dip_in_reflectance": {"wavelength_nm": 640, "reflectance_percent": 33}, "interband_ε2": {"0.5 eV": 54, "0.75 eV": 22, "1 eV": 19, "1.25 eV": 14, "1.5 eV": 9.2, "2 eV": 6.9, "3 eV": 15, "5 eV": 16}, "colour_CIELAB": {"L*": 66, "a*": 0, "b*": -8, "C*": 8}, "sunlight_absorbed_by_an_opaque_piece_percent": 53, "daylight_through_a_10_nm_film_percent": 42, "width_of_hyperbolic_range_eV": 0.0, "absorption_of_a_small_sphere_in_water_um2_per_um3": {"400 to 700 nm": 9.9, "700 to 1350 nm": 9.7}, "mean_interband_ε2_from_800_to_2500_nm": 20}, "ground_state": {"method": "r²SCAN", "program": "dft", "energy_above_hull_meV_per_atom": 0, "magnetic_order": "none"}, "notes_on_the_results": {"notes": ["The free electrons' plasma energy is 4.17 eV (4.5 across c and 3.5 along c). The plasmon is given for light polarised across c, where the crystal conducts best. That polarisation's ε₁ first rises through zero at 1.72 eV, but with an ε₂ of 8.5 that is too damped to count as a plasmon. The lowest zero that is sharp, or has little loss, is the plasmon at 11.36 eV.", "Up to 8 eV, the mean ε₂ of the transitions between bands has a local peak of 17 at 3.8 eV. For light polarised across c, the ε₂ of the transitions between bands is already over 1 at 0.3 eV, the lowest energy that is looked at, so no onset is given. A clear window, in which it stays under 1 just above the plasmon, is looked for only where the plasmon lies under 5 eV.", "At 633 nm, depending on the polarisation, it reflects 31% across c and 35% along c, a contrast of 4 points.", "Between 0.5 and 5 eV, a small sphere of it in water absorbs with its most prominent peak at 1.71 eV, where its cross-section for each volume is 14 μm² per μm³ and ε is −0.24 + 8.6i for the polarisation that absorbs most. By 5 eV that cross-section has risen further, to 35. The sphere's plasmon needs ε₁ near −3.5 and a small ε₂.", "From 1.22 eV to 1.72 eV, ε₁ is negative for one polarisation and positive for another, and that is the widest of several such stretches. But to count as hyperbolic it has to be larger in size than ε₂ in both, and no such range is 0.05 eV wide. Within that stretch it comes nearest at 1.44 eV, where ε is −5.7 + 13i across c and 5.5 + 6.0i along c."]}, "run_times": {"this_property": ["r²SCAN single point with independent-particle optics (6 atoms, 588 k-points, 147-point k-mesh for the optics, 121 bands, k·p interpolation between the k-points): 72 s on 4 vCPUs (AMD EPYC)."]}}